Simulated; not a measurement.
{"formula": "C10H12CdN4O4", "space_group": "P-1", "property": "point defect", "of": {"defect": "O vacancy", "site": ["O", "2i", 0.133, 0.2934, 0.8931]}, "method": {"name": "r²SCAN+rVV10 supercell at one k-point, searched from several starting structures in PBEsol, corrected for its size, and set against HSE06's band edges", "program": "VASP 6.6.1, with our DFT code for the band edges and the permittivity, and pydefect 0.10.1 for the correction", "known_error": "Seven anion vacancies' levels were 0.6 eV from measured ones on average; formation energies were 0.5 eV off for Schottky and Frenkel pairs, nearly all in halides, and a like calculation of neutral oxygen vacancies was 0.8 eV off."}, "notes": ["Charges from +2 to −2 were calculated, in a supercell of 93 atoms whose images lie 9.7 Å apart. There, at one mean-value k-point, away from Γ, VASP relaxed twelve defect structures with PBEsol, and then, with r²SCAN+rVV10, the best at each charge that the defect held. A relaxation stops, often at its first step in the second functional, once it is predicted to gain under 4 meV more in the first or 8 meV in the second, and that gain is counted. One that runs out of steps may have up to 50 meV left. The size correction (after Kumagai and Oba) uses a static permittivity of 3.1 to 4.7 by axis. Of two sites it is on the one that is lowest at a charge of 0, by 0.21 eV in PBEsol. Its other charges were started only there, and on another site its levels may differ.", "The remaining notes are on the crystal's structure and ground state.", "The gap in r²SCAN+rVV10 is typically 20 to 30% too narrow, by our tests."], "caution": "Some of these results are doubtful; see the notes after them.", "values": {"host_band_gap_eV": 4.93, "stable_charges": [2, 0, -1], "transition_levels": [{"charges": "+2/0", "above_valence_band_eV": 1.63, "below_conduction_band_eV": 3.3}, {"charges": "0/-1", "above_valence_band_eV": 4.15, "below_conduction_band_eV": 0.78}], "formation_energy_with_fermi_level_at_valence_band_top_eV": {"+2": -1.19, "+1": 0.9, "0": 2.07, "-1": 6.22}, "formation_energy_with_fermi_level_in_mid_gap_eV": 2.07, "growth_for_these_energies": {"chemical_potentials_from_elements_at_0_K_eV": {"O": -2.56}, "in_equilibrium_with": ["the phases into which the crystal would decompose, in its place", "elemental C", "solid CdO from the Materials Project", "solid NH₃ from the Materials Project", "solid NH₄CH₂O₂N from the Materials Project", "solid Cd(OH)₂ from the Materials Project"]}, "unpaired_electrons": {"+2": 0, "0": 0, "-1": 1}, "capture_of_a_carrier": {"charge_before": 2, "captures": "electron", "zero_phonon_line_eV": 2.85, "relaxation_energy_eV": 0.82, "mean_phonon_energy_meV": 119, "huang_rhys_factor": null, "classical_barrier_to_nonradiative_capture_eV": 1.25, "emission_peak_if_radiative_eV": 2.03, "emission_width_at_300_K_eV": 0.74}}, "structure": {"cell": {"a": 5.011, "b": 6.731, "c": 10.36, "alpha": 74.21, "beta": 84.81, "gamma": 68.72}, "sites": [["Cd", "1a", 0, 0, 0], ["C", "2i", 0.0427, 0.0159, 0.4304], ["C", "2i", 0.0324, 0.0615, 0.669], ["C", "2i", 0.2157, 0.133, 0.3636], ["C", "2i", 0.3647, 0.319, 0.9058], ["C", "2i", 0.456, 0.4723, 0.7907], ["O", "2i", 0.133, 0.2934, 0.8931], ["O", "2i", 0.4786, 0.7725, 0.9891], ["N", "2i", 0.0842, 0.0047, 0.2141], ["N", "2i", 0.2334, 0.1225, 0.2355], ["H", "2i", 0.1632, 0.1607, 0.6626], ["H", "2i", 0.3289, 0.6403, 0.7959], ["H", "2i", 0.3246, 0.2211, 0.3983], ["H", "2i", 0.3483, 0.1813, 0.1542], ["H", "2i", 0.3183, 0.5534, 0.2013], ["H", "2i", 0.5922, 0.5469, 0.3049]], "relaxed_in": "r²SCAN+rVV10", "starting_structure": "a measured one from the Crystallography Open Database"}, "ground_state": {"method": "r²SCAN+rVV10", "program": "our DFT code", "energy_above_hull_meV_per_atom": 179, "magnetic_order": "none"}, "notes_on_the_results": {"notes": ["Aligned by the mean electrostatic potential, HSE06's valence-band top lies 0.38 eV below r²SCAN+rVV10's, and its conduction-band bottom 0.42 eV above r²SCAN+rVV10's, whose gap is 4.13 eV with the supercell's settings. Unless it is said below, a deep level stays put while those edges move, so its depth changes by that edge's shift.", "The level (+2/0) takes more than one electron at once (negative U), and there the charge +1 lies 0.46 eV higher.", "At a charge of 0, one H atom nearby moves 1.0 Å towards the site, and then has 1 C at 1.10 Å, while 2 other H atoms move 0.8 to 0.9 Å towards the site. At a charge of −1, with one unpaired electron and 70% of the atoms' spin on one C, one H atom nearby moves 1.4 Å, and then has 1 C at 1.10 Å, while one other H atom moves 1.3 Å, and one H and one O have formed a bond of 1.04 Å. At a charge of +2, one C atom nearby moves 1.5 Å away from the site, and then has 2 O at 1.22 to 1.39 Å and 1 C at 1.47 Å.", "By these energies the crystal can't form from H₂, N₂ and O₂ at 1000 K and 1 bar (−0.71 eV for H, −1.03 eV for N and −1.10 eV for O), so, of the growths that its competing phases allow, the one that needs the least of those gases is taken, whether or not it is the best. These energies put the crystal 179 meV per atom above its competing phases of other formulas, so it is taken as level with them, which narrows the chemical potentials' range or fixes them.", "At a charge of +2 the defect can capture an electron from the conduction-band bottom, which frees 2.85 eV. The atoms then move, by 4.4 amu^½ Å in mass-weighted distance, and give 0.82 eV to phonons, so the emission peaks at 2.03 eV. Of that relaxation, 0.21 eV is the correction for the cell's size, mostly for the ions' polarisation beyond it. The motion and its forces are only those within the cell. By the forces that set off that motion, the phonons' mean energy is 119 meV, and so the Huang–Rhys factor is 6.9. That makes the band 0.74 eV wide at half its height in the cold, and 0.74 eV at 300 K. The two states' parabolas cross 1.2 eV up, which is the classical barrier to capture without light. Any error in HSE06's gap passes into these energies. This capture is at the level (+2/+1), 2.09 eV above the valence-band top and 2.85 eV below the conduction-band bottom. That isn't among the levels above, since the state at a charge of +1 misses being stable by 0.46 eV where it comes nearest. In that state, with one unpaired electron and 63% of the atoms' spin on one C, one H atom nearby moves 1.4 Å towards the site, and then has 1 C at 1.09 Å, and one C and one O have formed a bond of 1.51 Å. Stiff modes rule the phonons' mean energy, and far softer ones the atoms' motion, so that Huang–Rhys factor can't be trusted. The electron is taken from its band's edge, though by this method it first traps itself in this crystal, by 0.33 eV, which would lower the zero-phonon line by as much. In our tests in GaN, this method's emission peaks were 0.15 to 0.9 eV too low.", "At a charge of +2 and 0 at least one starting structure didn't settle, or rearranged the whole cell, and is left out.", "With the Fermi level at the valence-band top, the formation energy is 12.27 eV at a charge of −2. By these runs that charge is never stable, and in a larger cell the defect may not keep it.", "With the Fermi level less than 0.59 eV above the valence-band top its energy is below zero, so it would form until it had pushed the Fermi level back. No growth is in equilibrium with so unstable a crystal. Its own atoms' chemical potentials are on average 0.18 eV higher than those that are used, and one element's may be many times that, which would shift the formation energies, but not the levels.", "Only the nearest neighbours are listed, so longer bonds may be left out. HSE06 often makes so wide a gap too narrow, by a few tenths of an eV or, in the widest, by over 2 eV, so levels may lie further from one edge or both than is given, and one just inside the true gap may be missed. The edges' error also passes into the formation energies of charged states, and of those with a shallow or localised carrier.", "The remaining notes are on the crystal's structure and ground state.", "Its volume ends 7% smaller and its cell's b ends 7% shorter than in the measured structure from which it began. The calculation leaves out thermal and zero-point expansion."]}, "run_times": {"this_property": ["Our DFT code, r²SCAN single point (31 atoms, 30 k-points): 12 s on 4 vCPUs (AMD EPYC).", "Our DFT code, r²SCAN single point (31 atoms, 144 k-points): 13 s on 16 vCPUs (AMD EPYC).", "Our DFT code, r²SCAN single point with band energies, 2 runs (31 atoms, 30 k-points): 7 s (bands at 29 k-points) and 16 s (bands at 129 k-points) on 16 vCPUs (AMD EPYC).", "Our DFT code, HSE06 single point with band energies (31 atoms, 24 k-points, bands at 1 k-point): 2.2 min on 16 vCPUs (Intel Xeon).", "Our DFT code, r²SCAN single point with band energies (31 atoms, 72 k-points, bands at 4 k-points): 10 s on 16 vCPUs (Intel Xeon).", "Our DFT code, r²SCAN DFPT Γ-point phonons, permittivity and Born charges with their ground state (31 atoms, 30 k-points, further k-points of its own for the field's response): 81 s on 16 vCPUs (Intel Xeon).", "pydefect, finite-size charge corrections, 17 runs: 2 to 3 s each on 4 vCPUs (AMD EPYC), summing to 36 s.", "Its runs, timed or not, include those on the perfect crystal, and any on an element, but not those behind its hull of competing phases."]}}